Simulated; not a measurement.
{"formula": "PtIn6Ge2O9", "space_group": "Fm-3m", "property": "Seebeck coefficient against doping and temperature", "of": {"carriers": "holes"}, "method": {"name": "Boltzmann equation at a constant relaxation time, on r²SCAN's bands with spin–orbit coupling", "program": "The DFT code and BoltzTraP2 26.3.1"}, "notes": ["BoltzTraP2 interpolated the bands from 60 k-points that symmetry leaves distinct, and misses further points near the edges by about 1 meV.", "Each mass is that of one parabolic band with as many holes and the same conductivity or Seebeck coefficient.", "While one sign of carrier conducts, the coefficient depends on how the relaxation time changes with energy, and not on its length. The second set of values has scattering in proportion to the density of states, which in doped crystals missed measurements by more, nearly always falling short, and sometimes had the wrong sign.", "Doping only moves the Fermi level in the static crystal's bands, which is crude at 10²¹ per cm³. Phonon drag and polarons are left out, and whether the crystal can be so doped or so heated isn't calculated.", "The remaining notes are on the crystal's structure and ground state.", "The gap of an oxide of Zn, Cd, In or tetravalent Sn in r²SCAN is often half the real one."], "caution": "Some of these results are doubtful; see the notes after them.", "structure": {"cell": {"a": 10.1}, "sites": [["Pt", "4a", 0, 0, 0], ["In", "24e", 0.2615, 0, 0], ["Ge", "8c", 0.25, 0.25, 0.25], ["O", "4b", 0.5, 0.5, 0.5], ["O", "32f", 0.3504, 0.3504, 0.3504]], "relaxed_in": "r²SCAN", "starting_structure": "a measured one from the Crystallography Open Database"}, "values": {"net_doping_per_cm3": [1e+18, 1e+19, 1e+20, 1e+21], "seebeck_coefficient_microvolt_per_K": {"300 K": [715, 517, 323, 147], "600 K": [781, 582, 384, 186], "900 K": [809, 610, 412, 212]}, "seebeck_coefficient_with_scattering_by_density_of_states_microvolt_per_K": {"300 K": [628, 430, 238, 92], "600 K": [759, 561, 365, 187], "900 K": [818, 621, 423, 233]}, "conductivity_over_relaxation_time_1e18_per_ohm_m_s": {"300 K": [0.0088, 0.088, 0.85, 7.0], "600 K": [0.0055, 0.055, 0.55, 4.9], "900 K": [0.0043, 0.043, 0.42, 3.9]}, "fermi_level_below_the_valence_band_top_eV": {"300 K": [-0.15, -0.09, -0.03, 0.04], "600 K": [-0.37, -0.25, -0.13, 0.0], "900 K": [-0.6, -0.42, -0.24, -0.05]}, "conductivity_mass_in_electron_masses": {"300 K": [3.2, 3.2, 3.3, 4.0], "600 K": [5.1, 5.1, 5.2, 5.7], "900 K": [6.6, 6.6, 6.7, 7.2]}, "seebeck_mass_in_electron_masses": {"300 K": [5.6, 5.6, 5.7, 5.9], "600 K": [4.6, 4.6, 4.6, 4.2], "900 K": [3.8, 3.8, 3.8, 3.6]}, "highest_power_factor_over_relaxation_time_1e10_W_per_m_K2_s": {"300 K": 15, "600 K": 17, "900 K": 18}, "doping_at_that_power_factor_per_cm3": {"300 K": 8e+20, "600 K": 9e+20, "900 K": 1e+21}, "seebeck_coefficient_at_that_power_factor_microvolt_per_K": {"300 K": 166, "600 K": 196, "900 K": 212}, "gap_of_these_bands_eV": 1.93}, "ground_state": {"method": "r²SCAN", "program": "dft", "energy_above_hull_meV_per_atom": 0, "magnetic_order": "none"}, "notes_on_the_results": {"notes": ["The bands have a gap of 1.93 eV, against a gap of 2.02 eV without spin–orbit coupling.", "Within 0.3 eV of their top, the valence bands have maxima at L (4 valleys), at X (3 valleys, 0.07 eV lower), at Γ (one valley, 0.21 eV lower), at L (4 valleys, 0.22 eV lower) and further off at other points. Valleys with a barrier of under 15 meV between them count as one.", "The highest power factor is sought among the dopings of 10¹⁷ to 10²¹ per cm³ that give the coefficient the carriers' own sign, and leave the Fermi level within 0.5 eV of the gap. At 900 K it is still rising at one of those limits."], "on_the_method": {"known_error": "In our only tests with gaps over 1 eV in r²SCAN, on three oxides and TiCoSb, whose gaps reach 2.2 eV, it fell short of all 14 measured coefficients, typically by a third."}}, "run_times": {"this_property": ["r²SCAN+SOC single point with band energies, 3 runs (18 atoms, 4×4×4 k-mesh): from 14 s (bands at 16 k-points) to 29 s (bands at 57 k-points) on 16 vCPUs (AMD EPYC), summing to 62 s.", "BoltzTraP2, band interpolation and Boltzmann transport (18 atoms, 4 bands, 60 irreducible k-points): 5 s on 4 vCPUs (AMD EPYC).", "BoltzTraP2, band interpolation and search for valleys (18 atoms, 4 bands, 60 irreducible k-points): 3 s on 4 vCPUs (AMD EPYC).", "Together these used 17 vCPU-minutes."]}}